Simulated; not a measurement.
{"formula": "Na2PuAlH8", "space_group": "P2/m", "property": "magnetic ground state among collinear orders", "method": {"name": "r²SCAN", "program": "dft", "known_error": "On compounds of Ce, Yb and the actinides in our tests, it told rightly whether a magnet has a net moment or is an antiferromagnet in 29 of 41, and gave moments to 30 of 43 that have no magnetic order."}, "notes": ["The moments are spins alone, and a site's is that within a sphere whose radius is about 0.4 of its atom's shortest bond.", "The values with spin–orbit coupling rest on a further run, with no atom moved and the spins started along c. All the others leave it out. A small change in an actinide's spin doesn't show that the coupling matters little.", "A partly filled 5f shell has several states in r²SCAN, and a calculation can end in one that is up to 0.1 eV per atom above the lowest, with another gap and another ranking of the magnetic orders.", "The moments on plutonium are the spins alone, without the orbital moment, which opposes the spin and is usually as large or larger. The real moments on plutonium, and their order, may be quite different, or they may vanish. With five 5f electrons plutonium's real moment is about 1 μB at most, and with six it is zero, so a larger spin here doesn't mean a larger real moment.", "r²SCAN puts the filled 5f levels of plutonium too high and the empty ones too low, so the real gap may be much wider than r²SCAN's.", "With spin–orbit coupling a gap in r²SCAN is usually too narrow, so it needn't be nearer the real one than the gap without."], "caution": "Some of these results are doubtful; see the notes after them.", "values": {"magnetic_order": "antiferromagnetic", "kind_of_order_is_decided_in_this_method": true, "net_moment_μB_per_formula_unit": 0.0, "site_moments_μB": {"Pu": [4.33, -4.33]}, "with_spin_orbit": {"sizes_of_spin_moments_μB": {"Pu": 4.14}}, "without_it_on_the_same_k_points": {"sizes_of_spin_moments_μB": {"Pu": 4.33}}, "list_of_orders": [{"order": "the ground state's order (spins opposed in none of the Pu–Pu pairs at 3.68 Å, all at 5.64 Å, all at 6.06 Å and all at 6.23 Å)", "energy_meV_per_magnetic_atom": -2.6}, {"order": "spins opposed in none of the Pu–Pu pairs at 3.68 Å, none at 5.64 Å, all at 6.06 Å and all at 6.23 Å", "energy_meV_per_magnetic_atom": -1.0}, {"order": "spins opposed in none of the Pu–Pu pairs at 3.68 Å, all at 5.64 Å, none at 6.06 Å and none at 6.23 Å", "energy_meV_per_magnetic_atom": -0.8}, {"order": "parallel spins", "energy_meV_per_magnetic_atom": 0}, {"order": "spins opposed in all of the Pu–Pu pairs at 3.68 Å, all at 5.64 Å, all at 6.06 Å and none at 6.23 Å", "energy_meV_per_magnetic_atom": 30}]}, "structure": {"cell": {"a": 3.68, "b": 5.643, "c": 6.055, "beta": 104.82}, "sites": [["Na", "2m", 0.3679, 0, 0.7208], ["Pu", "1b", 0, 0.5, 0], ["Al", "1f", 0, 0.5, 0.5], ["H", "2j", 0.5, 0.2476, 0], ["H", "2n", 0.3608, 0.5, 0.7394], ["H", "4o", 0.1549, 0.2721, 0.3408]], "relaxed_in": "r²SCAN", "starting_structure": "a calculated one from the Alexandria database"}, "ground_state": {"method": "r²SCAN", "program": "dft", "energy_above_hull_meV_per_atom": 57}, "notes_on_the_results": {"notes": ["By their coarse meshes of k-points, the list's energies can be several meV off.", "Spins are parallel out to 3.68 Å, and opposed in all of the Pu–Pu pairs at 5.64 Å and in all at 6.06 Å. The spins form alternating (011) layers, 4.1 Å apart.", "This is the lowest state found from ten collinear starts. The list's distances and energies, per Pu, are from rougher runs with fewer k-points, on the structure relaxed from parallel spins. With the full k-points, and relaxed only where that promised a gain, this state lies 2.4 meV per Pu below parallel spins. Relaxing this order promised next to no gain, so its structure is the one to which the parallel start relaxed. The list leaves out further states, from +12.5 up."]}}